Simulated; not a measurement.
{"reaction": "Co(MeCp)(CO)2 + H2 → CoH(CO)2 + MeCpH", "what": "Exchange of MeCp in dicarbonyl(methylcyclopentadienyl)cobalt with H2, in the gas", "ligands": {"MeCp": "methylcyclopentadienyl", "CO": "carbonyl"}, "about": "Each species is calculated as one uncharged molecule in vacuum, in its lowest form found, whatever its form in a real solid, liquid or vapour. Molecules are chosen to fill series, and some have never been made.", "series": ["Exchange of MeCp in M(MeCp)(CO)2 with H2, in the gas", "Exchange of X in Co(CO)2X with H2, in the gas"], "method": {"program": "The DFT code, in Gaussian basis sets, with all electrons and scalar relativity (X2C).", "structures": "Shapes, conformers and spins were searched with the learned potential OrbMol-v2. The lowest few of each spin were then relaxed in PBE0-D3(BJ), which also gave the harmonic vibrations. That used x2c-TZVPPall on C and H, and the energies' basis on other atoms.", "energies": "Single points on those structures, each with a search for lower electronic states, in x2c-TZVPPall (quadruple zeta from K on) with added diffuse functions, and with no counterpoise correction. Open shells are unrestricted, and so is a singlet where that lowers it. Each species has the spin that is lowest in ωB97M-V, which is the main method. ωB97M(2) is a double hybrid. Its second-order term can fail badly for a partly filled d shell, above all in the first row.", "CCSD(T)": "On restricted Hartree–Fock orbitals, in x2c-TZVPPall, plus MP2's change on going to x2c-QZVPPall with added diffuse functions. Hf to Hg instead have cc-pwCVTZ-PP and cc-pwCVQZ-PP, with core potentials. The valence is correlated, with any shells just under it, and the rest is frozen. It isn't extrapolated to a complete basis.", "thermal_terms": "An ideal gas at 1 bar, of rigid rotors with PBE0-D3(BJ)'s unscaled harmonic vibrations. The entropy of modes under about 100 cm⁻¹ is damped by Grimme's formula. Only one conformer counts, so entropies and free energies of floppy molecules are rough. All the methods share these terms, and the spin–orbit shift.", "charges_and_bond_orders": "Intrinsic charges and spin populations come from the DFT code's own form of intrinsic atomic orbitals, and bond orders are Wiberg–Mayer indices in similar orbitals.", "spin_orbit_coupling": "Only degenerate radicals' first-order lowering is counted, from their PBE0 orbitals, or for a free atom from the DFT code's built-in PBE atom."}, "check_against_measurements": "This reaction counts as unchecked, as the check had too few cases like it. On 30 measured exchange enthalpies (nearly all the mean, per ligand, of replacing all of a centre's halides, methyls or hydrides with HF or water), ωB97M-V is off by a mean of 5 kJ/mol (11%), and passes the marks that were set beforehand.", "check_of_the_search": "Of 139 random reactions that were searched again, with 2.5 times the effort and other random starts, 0 of 263 species and 2 of 32 saddles came out over 4 kJ/mol lower. The largest fall in a barrier was 41 kJ/mol (13%). The reaction enthalpies moved by a mean of 0.1 kJ/mol (0.04%). That leaves out 1 whose repeat hadn't ended.", "doubts": ["Some of these results are doubtful; see the notes after them."], "products_less_reactants": {"enthalpy_at_298_K_kJ_per_mol": {"ωB97M-V": 198.6, "PBE0-D3(BJ)": 204.9, "r²SCAN-D4": 257.4, "ωB97M(2)": 414.1, "CCSD(T)": 288.4}, "agreement": "The 5 values agree on its sign. They span 216 kJ/mol, or 109% of ωB97M-V's.", "its_parts_kJ_per_mol": {"ωB97M-V electronic energy": 197.5, "spin–orbit shift": 0.0, "PBE0-D3(BJ) zero-point energy": 3.4, "heating to 298 K": -2.3}, "PBE0-D3(BJ)_entropy_at_298_K_J_per_mol_K": 97, "ωB97M-V_Gibbs_energy_at_1_bar_kJ_per_mol": {"298 K": 170, "500 K": 149, "700 K": 130}, "D3(BJ)_dispersion's_part_of_PBE0's_value_kJ_per_mol": 12.9}, "barrier": {"path": "One step, in the reactant's spin, in which one molecule of the co-reactant binds to the centre, and passes a hydrogen to the leaving ligand's donor atom. No other mechanism was searched, and one may be faster. Oxidative addition followed by reductive elimination, a common path on a centre with d electrons to spare, wasn't searched. No saddle in the product's spin was searched, nor the crossing to it, so the real rate may be higher or lower by powers of ten.", "search": "It's the lowest found in 16 tries with the learned potential OrbMol-v2, refined in PBE0-D3(BJ). Only the potential's own saddle, which lies close by, was followed downhill to both sides.", "check_against_measurements": "This kind of step is unchecked, as the check had no such case. A check on 9 measured activation energies (of β-hydride elimination from alkyls of B, Al and Ga, and of the decay of SiH4, Si2H6 and GeH4) missed its marks, as only 5 gave a saddle in PBE0. With ωB97M-V added for such saddles, 9 of the same cases give one, and ωB97M-V is off by a mean of 10 kJ/mol (6.3%), and most on Si2H6, whose saddle lies under its products. Its changes between like molecules are 83% off, and too few are clear for a verdict.", "notes": ["The saddle is a singlet, and leads to products of that spin or to their complex. Reaching the triplet product needs a change of spin, and a saddle in that spin may lie lower."], "from_the_separate_reactants_to_the_saddle_without_tunnelling": {"enthalpy_at_298_K_kJ_per_mol": {"ωB97M-V": 206.6, "PBE0-D3(BJ)": 201.7, "r²SCAN-D4": 191.8, "ωB97M(2)": 181.9, "CCSD(T)": 193.0}, "agreement": "The 5 values agree on its sign. They span 25 kJ/mol, or 12% of ωB97M-V's.", "its_parts_kJ_per_mol": {"ωB97M-V electronic energy": 209.2, "spin–orbit shift": 0.0, "PBE0-D3(BJ) zero-point energy": 3.0, "heating to 298 K": -5.6}, "PBE0-D3(BJ)_entropy_at_298_K_J_per_mol_K": -117, "ωB97M-V_Gibbs_energy_at_1_bar_kJ_per_mol": {"298 K": 242, "500 K": 266, "700 K": 291}, "D3(BJ)_dispersion's_part_of_PBE0's_value_kJ_per_mol": -8.2}, "saddle_in_PBE0-D3(BJ)": {"imaginary_wavenumber_cm⁻¹": 970, "breaking": [{"bond": "H–H", "length_Å": 1.14, "order": 0.32}, {"bond": "Co–C", "length_Å": 2.14, "order": 0.29}], "forming": [{"bond": "C–H", "length_Å": 1.708, "order": 0.33}, {"bond": "Co–H", "length_Å": 1.491, "order": 0.47}], "moving_hydrogen's_intrinsic_charge_e": 0.05, "centre's_intrinsic_charge_e": 0.62, "atoms_Å": "Co 0.000 0.000 0.000; C 0.445 -1.719 1.195; C 1.238 -0.541 1.442; C 2.711 -0.392 1.266; C 0.343 0.331 2.111; C -0.743 -0.488 2.697; C -0.678 -1.719 2.170; H 0.883 -2.628 0.801; H 3.232 -0.794 2.140; H 3.068 -0.927 0.386; H 2.993 0.657 1.166; H 0.622 1.308 2.481; H -1.493 -0.110 3.376; H -1.363 -2.540 2.320; C 1.097 0.976 -0.995; O 1.772 1.615 -1.655; C -1.668 0.609 0.060; O -2.721 1.043 0.071; H -0.248 -0.783 -1.245; H -0.314 -1.430 -0.308"}}, "rates": {"method": "Transition-state theory for this one path, with no tunnelling or recrossing, for a free precursor molecule in 100 Pa of the co-reactant. It's capped where the step or its reverse would outrun the collisions of hard spheres 5 Å across. Oxidative addition followed by reductive elimination, a common path on a centre with d electrons to spare, wasn't searched. No saddle in the product's spin was searched, nor the crossing to it, so the real rate may be higher or lower by powers of ten. It's the forward rate alone, in the high-pressure limit, so a small molecule at a reactor's pressure can be far slower, and a surface far faster. The rates aren't checked against measurements, and an error of 10 kJ/mol changes one 8-fold at 300 °C. The methods share their entropies, whose error can be tenfold too, and isn't in the spread.", "200 °C": {"log10_of_the_rate_per_s": {"ωB97M-V": -19.0, "PBE0-D3(BJ)": -18.5, "r²SCAN-D4": -17.4, "ωB97M(2)": -33.8, "CCSD(T)": -19.9}, "spread_across_methods_in_powers_of_ten": 16.5, "in_ωB97M-V": {"set_by": "the saddle", "ΔH_kJ_per_mol": 206, "log10_of_the_prefactor_of_exp(−ΔH/RT)_per_s": 3.7}}, "300 °C": {"log10_of_the_rate_per_s": {"ωB97M-V": -15.0, "PBE0-D3(BJ)": -14.5, "r²SCAN-D4": -13.6, "ωB97M(2)": -25.9, "CCSD(T)": -14.4}, "spread_across_methods_in_powers_of_ten": 12.3, "in_ωB97M-V": {"set_by": "the saddle", "ΔH_kJ_per_mol": 205, "log10_of_the_prefactor_of_exp(−ΔH/RT)_per_s": 3.7}}, "400 °C": {"log10_of_the_rate_per_s": {"ωB97M-V": -12.2, "PBE0-D3(BJ)": -11.8, "r²SCAN-D4": -11.0, "ωB97M(2)": -20.3, "CCSD(T)": -11.1}, "spread_across_methods_in_powers_of_ten": 9.3, "in_ωB97M-V": {"set_by": "the saddle", "ΔH_kJ_per_mol": 205, "log10_of_the_prefactor_of_exp(−ΔH/RT)_per_s": 3.8}}}, "species": [{"species": "Co(MeCp)(CO)2", "name": "dicarbonyl(methylcyclopentadienyl)cobalt", "formula": "C8H7CoO2", "spin": "singlet", "spins_tried": ["singlet", "triplet"], "starts_relaxed": {"by the learned potential": 50, "by DFT, until clearly higher": 6}, "in_PBE0-D3(BJ)": {"bonds_to_the_centre": [{"ligand": "MeCp", "count": 1, "binds": "by 5 of its 5 possible donor atoms", "distances_Å": {"Co–C": [2.05, 2.072, 2.084, 2.085, 2.093]}, "sum_of_those_bonds'_orders": 1.04, "ligand's_intrinsic_charge_e": -0.37}, {"ligand": "CO", "count": 2, "distances_Å": {"Co–C": 1.721}, "bond_order": 0.97, "relaxed_force_constant_N_per_m": 358, "ligand's_intrinsic_charge_e": -0.14}], "angles_degrees": {"C–Co–C": [93], "C–Co–MeCp": [133, 134]}, "centre's_charge_e": {"intrinsic": 0.65, "Bader": 0.59}, "dipole_moment_D": 2.86, "highest_filled_level_eV": -6.0, "orbital_gap_eV": 5.15, "zero_point_energy_kJ_per_mol": 341.6, "entropy_at_298_K_J_per_mol_K": 431, "strongest_harmonic_infrared_bands_[cm⁻¹,km/mol]": [[593, 53], [657, 38], [840, 40], [2083, 935], [2131, 951]], "atoms_Å": "Co 0.000 0.000 0.000; C 1.752 -1.128 0.196; C 0.790 -1.527 1.156; C 0.975 -1.557 2.634; C -0.366 -2.004 0.447; C -0.131 -1.861 -0.928; C 1.170 -1.286 -1.085; H 2.731 -0.729 0.410; H 0.032 -1.397 3.157; H 1.680 -0.793 2.961; H 1.364 -2.530 2.945; H -1.266 -2.379 0.909; H -0.816 -2.102 -1.725; H 1.634 -1.035 -2.026; C -0.682 0.960 1.256; O -1.130 1.583 2.103; C -0.234 1.235 -1.180; O -0.381 2.052 -1.965"}}, {"species": "H2", "name": "hydrogen", "formula": "H2", "smiles": "[H][H]", "spin": "singlet"}, {"species": "CoH(CO)2", "name": "dicarbonylhydridocobalt", "formula": "C2HCoO2", "spin": "triplet", "⟨S²⟩_in_ωB97M-V": 2.036, "spins_tried": ["singlet", "triplet"], "electronic_energies_of_other_low_spins_over_this_one_kJ_per_mol": {"broken-symmetry singlet (a mixture of spins, with ⟨S²⟩ = 0.82 in ωB97M-V)": {"ωB97M-V": 41.6, "PBE0-D3(BJ)": 39.3, "r²SCAN-D4": 26.5, "ωB97M(2)": -18.8}}, "starts_relaxed": {"by the learned potential": 34, "by DFT, until clearly higher": 13}, "in_PBE0-D3(BJ)": {"bonds_to_the_centre": [{"ligand": "H", "count": 1, "distances_Å": {"Co–H": 1.57}, "bond_order": 0.56, "relaxed_force_constant_N_per_m": 182, "ligand's_intrinsic_charge_e": -0.47}, {"ligand": "CO", "count": 2, "distances_Å": {"Co–C": 1.86}, "bond_order": 0.64, "relaxed_force_constant_N_per_m": 172, "ligand's_intrinsic_charge_e": -0.15}], "angles_degrees": {"C–Co–C": [103], "C–Co–H": [104, 152]}, "centre's_charge_e": {"intrinsic": 0.76, "Bader": 0.73}, "centre's_intrinsic_spin_population": 2.03, "dipole_moment_D": 1.96, "highest_filled_level_eV": -6.75, "orbital_gap_eV": 4.18, "zero_point_energy_kJ_per_mol": 54.7, "entropy_at_298_K_J_per_mol_K": 345, "strongest_harmonic_infrared_bands_[cm⁻¹,km/mol]": [[199, 57], [517, 54], [1792, 235], [2129, 1166], [2186, 330]], "atoms_Å": "Co 0.000 0.000 0.000; H 0.634 -0.413 -1.375; C -0.037 1.858 -0.051; O 0.002 2.978 -0.217; C -0.734 -0.399 1.651; O -1.182 -0.659 2.659"}}, {"species": "MeCpH", "name": "1-methylcyclopentadiene", "formula": "C6H8", "smiles": "CC1=CC=CC1", "spin": "singlet"}], "notes_on_the_results": {"doubts": ["ωB97M-V's reaction energy is 90 kJ/mol below CCSD(T)'s 287 (both electronic), so the main value is unsure.", "The reaction energy by ωB97M(2) lies 157 kJ/mol outside the range of ωB97M-V, PBE0-D3(BJ) and r²SCAN-D4. Either side may be wrong, as where one determinant describes a species badly.", "The methods disagree on the spin of CoH(CO)2: the broken-symmetry singlet (a mixture of spins, with ⟨S²⟩ = 0.82 in ωB97M-V) is lower in ωB97M(2). Every value is for the triplet.", "CCSD(T) is unsure for Co(MeCp)(CO)2, whose T1 diagnostic is 0.042.", "CCSD(T) is unsure for CoH(CO)2, whose T1 diagnostic is 0.043.", "CCSD(T) is unsure for the saddle, whose T1 diagnostic is 0.049."]}, "run_times": ["search over shapes, conformers and spins, with the learned potential OrbMol-v2, 4 runs (2 to 18 atoms): 10 to 127 s each on 4 vCPUs (AMD EPYC).", "PBE0-D3(BJ) relaxations and vibrations, in the DFT code (18 atoms): 980 s on 8 vCPUs (AMD EPYC).", "single points in four functionals, with PBE0's charges and bond orders, in the DFT code, 2 runs (18 to 20 atoms): 410 to 639 s each on 8 vCPUs (AMD EPYC).", "PBE0-D3(BJ) relaxations and vibrations, in the DFT code, 3 runs (2 to 14 atoms): 3 to 1,293 s each on 4 vCPUs (AMD EPYC).", "single points in four functionals, with PBE0's charges and bond orders, in the DFT code, 4 runs (2 to 14 atoms): 10 to 114 s each on 4 vCPUs (AMD EPYC).", "CCSD(T) in a triple-zeta basis, and MP2 in a quadruple-zeta one, in the DFT code (18 atoms): 650 s on 32 vCPUs (AMD EPYC).", "CCSD(T) in a triple-zeta basis, and MP2 in a quadruple-zeta one, in the DFT code (2 atoms): 3 s on 4 vCPUs (AMD EPYC).", "CCSD(T) in a triple-zeta basis, and MP2 in a quadruple-zeta one, in the DFT code (6 atoms): 390 s on 8 vCPUs (AMD EPYC).", "CCSD(T) in a triple-zeta basis, and MP2 in a quadruple-zeta one, in the DFT code (14 atoms): 27 s on 16 vCPUs (AMD EPYC).", "search for the saddle point, with the learned potential OrbMol-v2 (20 atoms): 370 s on 4 vCPUs (AMD EPYC).", "PBE0-D3(BJ) saddle search and vibrations, in the DFT code (20 atoms): 196 s on 8 vCPUs (AMD EPYC).", "CCSD(T) in a triple-zeta basis, and MP2 in a quadruple-zeta one, in the DFT code (20 atoms): 35 s on one H200."]}